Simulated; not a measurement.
{"subject": "A step of wet etching: the Si–C bond of Si(OH)–CH₂ at a corner of the cage Si₄(CH₂)₆, whose other corners bear H, attacked in water by water, with 3 further water molecules", "context": "The cluster is a free molecule that stands for one site of SiC, with no lattice to hold it. The etchant is met in rinses and every aqueous bath. Clusters and etchants are crossed systematically, so this needn't be a workable etch, and one step's rate isn't a film's etch rate.", "cluster_smiles": "O[Si:1]12C[SiH]3C[SiH](C[SiH](C3)[CH2:2]1)C2", "etchant_smiles": "[OH2:3]", "numbered_atoms": "1 is the centre, 2 leaves it, and 3 or an atom like it attacks. Protons on N, O, S and halogens are free to move, so the names are of the starting forms.", "total_charge": 0, "method": {"search": "A learned potential (OrbMol-v2), with a correction for the solvent that we fitted to DFT, searched at random for the complexes, intermediates and saddles, with protons passing directly or by way of the other molecules. It kept only paths on which the named etchant breaks the named bond, though a water may bind the centre too, and which leave the cluster's other bonds whole. So an attack by another of the molecules, on another bond or on a capping group may be faster. Most of that search ran on a quicker network that we taught to copy the potential, which then refined the lowest. All structures are closed shells, so no path by way of radicals, or of the solid's own electrons and holes, was searched.", "structures_and_vibrations": "B3LYP-D4 in PySCF, in a C-PCM continuum of water with SMD's radii (but at least 2 Å for metals), then converged the lowest candidates, followed each saddle downhill to both its ends by relaxations in short steps, and gave the vibrations, by differences of its forces. Its basis is def2-SVP on H to F, and def2-TZVP on heavier atoms without the main groups' f functions, with diffuse functions on N, chalcogens and halogens. Every structure, vibration and energy here is from DFT or beyond. ", "energies": "Final energies are single points by PySCF, in the def2-TZVPD basis with density fitting, in SMD's continuum of water at 25 °C, with SMD18's radii for Br and I and at least 2 Å for each metal. Elements past Kr have def2's scalar-relativistic core potentials, and there is no other relativity, no spin–orbit coupling and no counterpoise correction. The second continuum is C-PCM, with 1.2 times the van der Waals radii (1.32 Å for H, and at least 2.4 Å for metals) and no surface tensions. The values in a vacuum are on the same structures. There most ions with two or more negative charges don't bind their last electrons, which only the basis holds in. CCSD(T) is a composite estimate of its basis limit in a vacuum, with ωB97M-V's solvation energy added: Hartree–Fock in quadruple zeta, MP2's correlation extrapolated from triple and quadruple zeta (both by PySCF), and Psi4's DLPNO-CCSD(T) less its local MP2 in triple zeta, with its normal cut-offs, but for a tight one on pairs and looser ones on triples. The bases are jun-cc-pV(n+d)Z for H, B to F and Al to Cl, cc-pwCVnZ for the d block, and aug-cc-pwCVnZ less its highest diffuse shell for the heavier p block, with core potentials from Cu on. The d block's outer cores and the heavier p block's d shells are correlated, and other cores are frozen. On 14 small reactions of ours, the local approximation was 0.014 eV (0.6% of their mean size) from canonical CCSD(T) on average, and at most 0.04 eV (3%), and bound every complex a little too weakly.", "charges_and_bond_orders": "Charges, Wiberg's bond orders (both in intrinsic atomic orbitals) and frontier levels are ωB97M-V's in SMD. Atoms are numbered by their lines in that point's own structure, and angles are in degrees.", "free_energies": "A free energy adds to each method's energy the zero-point and thermal terms of a rigid rotor and harmonic oscillator, with Grimme's free-rotor entropy for soft modes, at 1 mol/L. Each state is the lowest arrangement that was found for it, with no symmetry number or entropy of conformers, so values are for one bond. Changes of conformer and of hydrogen bonds, the moves of protons away from an intermediate's centre or within the reactants' and products' complexes, and a metal's uptake of water are all taken to be fast.", "barriers_and_rates": "The barrier is the largest rise in free energy along the path, from the separate reactants, their complex, or any intermediate that is reached before that rise's top. B3LYP-D4, with estimated thermal terms, judges which minima off the path are so reached. But where such a minimum seemed deep enough to raise the barrier, and its way in lay within about 30 kJ/mol of that top, ωB97M-V at 25 °C settles it for all methods. Every method's barrier is along the path that is lowest by ωB97M-V, which needn't be its own lowest. Rates are Eyring's, with no tunnelling or recrossing. The continuum is that of pure water at 25 °C at every temperature, which is a rough stand-in for a hot or concentrated bath, and its own entropy is counted in the energy. Bringing molecules together costs a gas's entropy here, so a barrier from the separate reactants probably grows too fast with temperature, by roughly 15 kJ/mol in 100 K, and these rates give no reliable activation energy."}, "known_errors": "These calculations missed their check against measurements, in every method. On 31 measured rates of molecules in water, ωB97M-V's barriers are 13 kJ/mol (17%) off on average, which is over a hundredfold in rate. It orders 49 of 53 clearly different pairs of molecules' rates rightly, but its differences are about as far off as the measured ones are large. Against 19 etch rates of Si, Ge and their compounds, each taken as one site's barrier, it's 27 kJ/mol (30%) off, and orders only 16 of 21 clear pairs rightly, so it doesn't predict selectivities. Its 22 activation energies are 30 kJ/mol (51%) too low on average. No molecule tested an oxidation, fluoride's attack on Si, or any bond of Si or Ge but Si–O, and nothing tested HfO₂, ZrO₂, a low-k film or any III–V compound but AlN. In our own tests, three new searches in place of the one, with an earlier and less thorough way of following them up, moved 102 barriers by 4 kJ/mol (6%) on average, 13 of them by over 10, and by at most 26. Converging and vibrating the structures again in a triple-zeta basis on every atom moved 21 smaller cases' barriers by 1.2 kJ/mol (1.4%) on average, and by at most 4. The forces leave out the grid's response. Adding it, on a finer grid, moved 34 structures' free energies by 0.3 kJ/mol on average (0.4% of a typical barrier), and by at most 3.", "separate_reactants": {"about": "The zero of every level is the cluster alone at 1 mol/L, and the etchant together with its waters at 13.8 mol/L, which is pure water's 55.3 shared among such clusters, each in the continuum.", "cluster": {"centre": "Si2", "centre's_charge": 1.58, "centre's_neighbours": [{"atoms": "Si2–C10", "group": "CH₂(Si), which leaves", "length_ang": 1.864, "bond_order": 0.82, "charge": -1.1}, {"atoms": "Si2–O1", "group": "OH", "length_ang": 1.677, "bond_order": 0.75, "charge": -0.9, "hydrogen_bonds_accepted": 0, "angle_from_the_leaving_atom": 107}, {"atoms": "Si2–C3", "group": "CH₂(Si)", "length_ang": 1.87, "bond_order": 0.8, "charge": -1.11, "angle_from_the_leaving_atom": 109}, {"atoms": "Si2–C11", "group": "CH₂(Si)", "length_ang": 1.87, "bond_order": 0.8, "charge": -1.11, "angle_from_the_leaving_atom": 109}], "highest_filled_eV": -9.589, "lowest_empty_eV": 0.793}, "etchant_with_its_waters": {"molecules": "4 H₂O", "highest_filled_eV": -11.552}}, "mechanism": "dissociative: the bond breaks before the new group binds", "lowest_path_found": [{"point": "the reactants' complex", "molecules": "Si₄C₆H₁₆O + 4 H₂O", "free_energy_at_25_C_kJ_per_mol": {"ωB97M-V": 18.2, "PBE0-D3(BJ)": 13.6, "r²SCAN-D4": 14.5, "LC-ωPBE-D3(BJ)": 17.0, "ωB97M-V in C-PCM": 17.8}, "energy_without_thermal_terms_by_ωB97M-V_kJ_per_mol": -29.0, "centre": "Si2", "centre's_charge": 1.56, "centre's_neighbours": [{"atoms": "Si2–C10", "group": "CH₂(Si), which leaves", "length_ang": 1.871, "bond_order": 0.8, "charge": -1.1}, {"atoms": "Si2–O1", "group": "OH", "length_ang": 1.674, "bond_order": 0.74, "charge": -0.88, "hydrogen_bonds_accepted": 1, "angle_from_the_leaving_atom": 111}, {"atoms": "Si2–C3", "group": "CH₂(Si)", "length_ang": 1.866, "bond_order": 0.82, "charge": -1.09, "angle_from_the_leaving_atom": 109}, {"atoms": "Si2–C11", "group": "CH₂(Si)", "length_ang": 1.871, "bond_order": 0.81, "charge": -1.1, "angle_from_the_leaving_atom": 108}]}, {"point": "saddle 1", "what": "Between the two ends of its descents, Si2–C10 breaks, H32 moves from O1 to O12, H38 moves from O12 to O15 and H39 moves from O15 to C10.", "unstable_mode_per_cm": "1157i", "that_mode_mostly_changes": ["O15–H39", "C10–H39"], "free_energy_at_25_C_kJ_per_mol": {"ωB97M-V": 208.5, "PBE0-D3(BJ)": 194.8, "r²SCAN-D4": 182.8, "LC-ωPBE-D3(BJ)": 205.9, "ωB97M-V in C-PCM": 216.6}, "energy_without_thermal_terms_by_ωB97M-V_kJ_per_mol": 166.2, "centre": "Si2", "centre's_charge": 1.58, "centre's_neighbours": [{"atoms": "Si2–C10", "group": "CH₃(Si), which leaves", "length_ang": 2.06, "bond_order": 0.46, "charge": -1.1}, {"atoms": "Si2–O1", "group": "O", "length_ang": 1.593, "bond_order": 1.02, "charge": -1.05, "hydrogen_bonds_accepted": 2, "angle_from_the_leaving_atom": 109}, {"atoms": "Si2–C3", "group": "CH₂(Si)", "length_ang": 1.867, "bond_order": 0.8, "charge": -1.11, "angle_from_the_leaving_atom": 107}, {"atoms": "Si2–C11", "group": "CH₂(Si)", "length_ang": 1.866, "bond_order": 0.81, "charge": -1.1, "angle_from_the_leaving_atom": 101}], "other_changing_bonds": [{"atoms": "C10–H39", "length_ang": 1.323, "bond_order": 0.46}, {"atoms": "O15–H39", "length_ang": 1.383, "bond_order": 0.29}]}, {"point": "intermediate 1", "what": "an intermediate with the bond broken and nothing in its place", "molecules": "Si₄C₆H₁₆O + 4 H₂O", "free_energy_at_25_C_kJ_per_mol": {"ωB97M-V": 107.5, "PBE0-D3(BJ)": 102.1, "r²SCAN-D4": 92.0, "LC-ωPBE-D3(BJ)": 113.8, "ωB97M-V in C-PCM": 120.4}, "energy_without_thermal_terms_by_ωB97M-V_kJ_per_mol": 62.5, "centre": "Si2", "centre's_charge": 1.58, "centre's_neighbours": [{"atoms": "Si2–C10", "group": "CH₃(Si), which leaves", "length_ang": 4.58, "bond_order": 0, "charge": -0.87}, {"atoms": "Si2–O1", "group": "O", "length_ang": 1.566, "bond_order": 1.16, "charge": -1.01, "hydrogen_bonds_accepted": 2, "angle_from_the_leaving_atom": 100}, {"atoms": "Si2–C3", "group": "CH₂(Si)", "length_ang": 1.848, "bond_order": 0.84, "charge": -1.12, "angle_from_the_leaving_atom": 96}, {"atoms": "Si2–C11", "group": "CH₂(Si)", "length_ang": 1.847, "bond_order": 0.84, "charge": -1.11, "angle_from_the_leaving_atom": 96}]}, {"point": "held point 1", "what": "No lower saddle was found for this part, in which Si2–O12 forms. In its place this is the structure relaxed with Si2–O12 held apart, from which DFT falls to the bonded side when it's let go.", "force_left_on_that_bond_eV_per_ang": 0.01, "free_energy_at_25_C_kJ_per_mol": {"ωB97M-V": 109.7, "PBE0-D3(BJ)": 107.0, "r²SCAN-D4": 94.6, "LC-ωPBE-D3(BJ)": 118.0, "ωB97M-V in C-PCM": 115.7}, "energy_without_thermal_terms_by_ωB97M-V_kJ_per_mol": 66.6, "centre": "Si2", "centre's_charge": 1.58, "centre's_neighbours": [{"atoms": "Si2–C10", "group": "CH₃(Si), which leaves", "length_ang": 4.58, "bond_order": 0, "charge": -0.87}, {"atoms": "Si2–O1", "group": "O", "length_ang": 1.567, "bond_order": 1.15, "charge": -1.01, "hydrogen_bonds_accepted": 2, "angle_from_the_leaving_atom": 99}, {"atoms": "Si2–C3", "group": "CH₂(Si)", "length_ang": 1.847, "bond_order": 0.83, "charge": -1.12, "angle_from_the_leaving_atom": 96}, {"atoms": "Si2–C11", "group": "CH₂(Si)", "length_ang": 1.848, "bond_order": 0.84, "charge": -1.12, "angle_from_the_leaving_atom": 96}, {"atoms": "Si2–O12", "group": "OH₂", "length_ang": 3.37, "bond_order": 0, "charge": -0.86, "hydrogen_bonds_accepted": 0, "angle_from_the_leaving_atom": 179}]}, {"point": "the products' complex", "molecules": "Si₄C₆H₁₈O₂ + 3 H₂O", "free_energy_at_25_C_kJ_per_mol": {"ωB97M-V": -54.9, "PBE0-D3(BJ)": -48.6, "r²SCAN-D4": -58.2, "LC-ωPBE-D3(BJ)": -49.3, "ωB97M-V in C-PCM": -55.7}, "energy_without_thermal_terms_by_ωB97M-V_kJ_per_mol": -100.2, "centre": "Si2", "centre's_charge": 1.71, "centre's_neighbours": [{"atoms": "Si2–C10", "group": "CH₃(Si), which leaves", "length_ang": 4.228, "bond_order": 0, "charge": -0.88}, {"atoms": "Si2–O1", "group": "OH", "length_ang": 1.68, "bond_order": 0.69, "charge": -0.88, "hydrogen_bonds_accepted": 1}, {"atoms": "Si2–C3", "group": "CH₂(Si)", "length_ang": 1.856, "bond_order": 0.81, "charge": -1.12}, {"atoms": "Si2–C11", "group": "CH₂(Si)", "length_ang": 1.856, "bond_order": 0.8, "charge": -1.12}, {"atoms": "Si2–O12", "group": "OH", "length_ang": 1.651, "bond_order": 0.79, "charge": -0.93, "hydrogen_bonds_accepted": 0}]}], "barrier": {"at_25_C_kJ_per_mol": {"ωB97M-V": 208.5, "PBE0-D3(BJ)": 194.8, "r²SCAN-D4": 182.8, "LC-ωPBE-D3(BJ)": 205.9, "ωB97M-V in C-PCM": 216.6}, "range_over_the_methods_kJ_per_mol": 33.8, "that_range_as_percent_of_ωB97M-V's_barrier": 16, "by_ωB97M-V_it_runs": "from the separate reactants to saddle 1", "its_parts_by_ωB97M-V_kJ_per_mol": {"energy_in_a_vacuum": 167.8, "the_continuum": -1.6, "zero_point_energy": -4.7, "thermal_enthalpy": -1.5, "minus_T_times_entropy": 48.5}}, "rates": [{"celsius": 25, "barrier_by_ωB97M-V_kJ_per_mol": 208.5, "log10_of_the_rate_per_second_in_pure_water": {"ωB97M-V": -23.7, "PBE0-D3(BJ)": -21.3, "r²SCAN-D4": -19.2, "LC-ωPBE-D3(BJ)": -23.3, "ωB97M-V in C-PCM": -25.2}}, {"celsius": 80, "barrier_by_ωB97M-V_kJ_per_mol": 218.3, "log10_of_the_rate_per_second_in_pure_water": {"ωB97M-V": -19.4, "PBE0-D3(BJ)": -17.4, "r²SCAN-D4": -15.6, "LC-ωPBE-D3(BJ)": -19.0, "ωB97M-V in C-PCM": -20.6}}, {"celsius": 160, "barrier_by_ωB97M-V_kJ_per_mol": 232.7, "log10_of_the_rate_per_second_in_pure_water": {"ωB97M-V": -15.1, "PBE0-D3(BJ)": -13.5, "r²SCAN-D4": -12.0, "LC-ωPBE-D3(BJ)": -14.8, "ωB97M-V in C-PCM": -16.1}}], "another_path": {"mechanism": "associative: the centre takes a new group, and the bond breaks afterwards", "points": ["the reactants' complex", {"point": "saddle 2", "what": "Between the two ends of its descents, Si2–O14 forms, H32 moves from O12 to O15 and H36 moves from O14 to O12.", "unstable_mode_per_cm": "423i", "that_mode_mostly_changes": ["O12–H32", "O14–H36", "O15–H32"], "free_energy_at_25_C_kJ_per_mol": {"ωB97M-V": 155.7, "PBE0-D3(BJ)": 148.2, "r²SCAN-D4": 138.2, "LC-ωPBE-D3(BJ)": 156.1, "ωB97M-V in C-PCM": 160.0}, "energy_without_thermal_terms_by_ωB97M-V_kJ_per_mol": 111.0, "note": "By ωB97M-V, with the thermal terms, it lies under a neighbouring minimum, and so is no barrier from that side.", "centre": "Si2", "centre's_charge": 1.53, "centre's_neighbours": [{"atoms": "Si2–C10", "group": "CH₂(Si), which leaves", "length_ang": 1.99, "bond_order": 0.66, "charge": -1.1}, {"atoms": "Si2–O1", "group": "OH", "length_ang": 1.754, "bond_order": 0.63, "charge": -0.84, "hydrogen_bonds_accepted": 1, "angle_from_the_leaving_atom": 91}, {"atoms": "Si2–C3", "group": "CH₂(Si)", "length_ang": 1.904, "bond_order": 0.78, "charge": -1.08, "angle_from_the_leaving_atom": 95}, {"atoms": "Si2–C11", "group": "CH₂(Si)", "length_ang": 1.901, "bond_order": 0.77, "charge": -1.08, "angle_from_the_leaving_atom": 95}, {"atoms": "Si2–O14", "group": "OH", "length_ang": 1.974, "bond_order": 0.39, "charge": -0.87, "hydrogen_bonds_accepted": 1, "angle_from_the_leaving_atom": 174}], "other_changing_bonds": [{"atoms": "O12–H32", "length_ang": 1.33, "bond_order": 0.32}, {"atoms": "O12–H36", "length_ang": 1.091, "bond_order": 0.56}, {"atoms": "O14–H36", "length_ang": 1.38, "bond_order": 0.29}, {"atoms": "O15–H32", "length_ang": 1.115, "bond_order": 0.52}]}, {"point": "intermediate 2", "what": "an adduct", "molecules": "Si₄C₆H₁₇O₂⁻ + H₃O⁺ + 2 H₂O", "free_energy_at_25_C_kJ_per_mol": {"ωB97M-V": 159.9, "PBE0-D3(BJ)": 154.0, "r²SCAN-D4": 145.7, "LC-ωPBE-D3(BJ)": 161.7, "ωB97M-V in C-PCM": 165.5}, "energy_without_thermal_terms_by_ωB97M-V_kJ_per_mol": 107.5, "centre": "Si2", "centre's_charge": 1.53, "centre's_neighbours": [{"atoms": "Si2–C10", "group": "CH₂(Si), which leaves", "length_ang": 1.906, "bond_order": 0.77, "charge": -1.08}, {"atoms": "Si2–O1", "group": "OH", "length_ang": 1.906, "bond_order": 0.44, "charge": -0.89, "hydrogen_bonds_accepted": 1, "angle_from_the_leaving_atom": 87}, {"atoms": "Si2–C3", "group": "CH₂(Si)", "length_ang": 2.002, "bond_order": 0.65, "charge": -1.1, "angle_from_the_leaving_atom": 95}, {"atoms": "Si2–C11", "group": "CH₂(Si)", "length_ang": 1.909, "bond_order": 0.77, "charge": -1.08, "angle_from_the_leaving_atom": 121}, {"atoms": "Si2–O13", "group": "OH", "length_ang": 1.772, "bond_order": 0.6, "charge": -0.82, "hydrogen_bonds_accepted": 1, "angle_from_the_leaving_atom": 120}]}, {"point": "saddle 3", "what": "Between the two ends of its descents, Si2–C10 breaks, H38 moves from O13 to O15 and H39 moves from O15 to C10.", "unstable_mode_per_cm": "266i", "that_mode_mostly_changes": ["C10–H39", "Si2–C10"], "free_energy_at_25_C_kJ_per_mol": {"ωB97M-V": 212.9, "PBE0-D3(BJ)": 206.8, "r²SCAN-D4": 198.3, "LC-ωPBE-D3(BJ)": 223.0, "ωB97M-V in C-PCM": 219.7}, "energy_without_thermal_terms_by_ωB97M-V_kJ_per_mol": 167.7, "centre": "Si2", "centre's_charge": 1.65, "centre's_neighbours": [{"atoms": "Si2–C10", "group": "CH₂(Si), which leaves", "length_ang": 2.781, "bond_order": 0.2, "charge": -1.22}, {"atoms": "Si2–O1", "group": "OH", "length_ang": 1.737, "bond_order": 0.62, "charge": -0.88, "hydrogen_bonds_accepted": 1, "angle_from_the_leaving_atom": 164}, {"atoms": "Si2–C3", "group": "CH₂(Si)", "length_ang": 1.871, "bond_order": 0.81, "charge": -1.1, "angle_from_the_leaving_atom": 86}, {"atoms": "Si2–C11", "group": "CH₂(Si)", "length_ang": 1.873, "bond_order": 0.79, "charge": -1.11, "angle_from_the_leaving_atom": 86}, {"atoms": "Si2–O15", "group": "OH", "length_ang": 1.699, "bond_order": 0.67, "charge": -0.86, "hydrogen_bonds_accepted": 1, "angle_from_the_leaving_atom": 70}], "other_changing_bonds": [{"atoms": "C10–H39", "length_ang": 1.841, "bond_order": 0.1}, {"atoms": "O13–H38", "length_ang": 1.042, "bond_order": 0.62}, {"atoms": "O15–H38", "length_ang": 1.492, "bond_order": 0.21}]}, "the products' complex"], "barrier_at_25_C_kJ_per_mol": {"ωB97M-V": 212.9, "PBE0-D3(BJ)": 206.8, "r²SCAN-D4": 198.3, "LC-ωPBE-D3(BJ)": 223.0, "ωB97M-V in C-PCM": 219.7}}, "a_third_path": {"mechanism": "direct: no adduct of the new group was found to lie on the path", "points": ["the reactants' complex", {"point": "saddle 4", "what": "Between the two ends of its descents, Si2–O12 forms, Si2–C10 breaks, H16 moves from O1 to O14, H38 moves from O14 to O15 and H39 moves from O15 to C10.", "unstable_mode_per_cm": "1221i", "that_mode_mostly_changes": ["O15–H39", "C10–H39"], "free_energy_at_25_C_kJ_per_mol": {"ωB97M-V": 214.3, "PBE0-D3(BJ)": 200.0, "r²SCAN-D4": 190.7, "LC-ωPBE-D3(BJ)": 208.9, "ωB97M-V in C-PCM": 228.6}, "energy_without_thermal_terms_by_ωB97M-V_kJ_per_mol": 180.6, "centre": "Si2", "centre's_charge": 1.58, "centre's_neighbours": [{"atoms": "Si2–C10", "group": "CH₃(Si), which leaves", "length_ang": 2.046, "bond_order": 0.49, "charge": -1.1}, {"atoms": "Si2–O1", "group": "O", "length_ang": 1.595, "bond_order": 1.0, "charge": -1.04, "hydrogen_bonds_accepted": 2, "angle_from_the_leaving_atom": 109}, {"atoms": "Si2–C3", "group": "CH₂(Si)", "length_ang": 1.867, "bond_order": 0.79, "charge": -1.11, "angle_from_the_leaving_atom": 107}, {"atoms": "Si2–C11", "group": "CH₂(Si)", "length_ang": 1.867, "bond_order": 0.81, "charge": -1.1, "angle_from_the_leaving_atom": 101}], "other_changing_bonds": [{"atoms": "O1–H16", "length_ang": 1.555, "bond_order": 0.18}, {"atoms": "C10–H39", "length_ang": 1.338, "bond_order": 0.44}, {"atoms": "O14–H16", "length_ang": 1.022, "bond_order": 0.67}, {"atoms": "O15–H39", "length_ang": 1.358, "bond_order": 0.31}]}, "the products' complex"], "barrier_at_25_C_kJ_per_mol": {"ωB97M-V": 214.3, "PBE0-D3(BJ)": 200.0, "r²SCAN-D4": 190.7, "LC-ωPBE-D3(BJ)": 208.9, "ωB97M-V in C-PCM": 228.6}}, "net_reaction": {"about": "That bond's reaction with the neutral reagent, between separate molecules in the continuum with no explicit water, each at 1 mol/L but for water, which is pure. Against eight measured equilibria, ωB97M-V's net reactions are 28 kJ/mol (109%) too favourable for the four in which HF replaces a borate's OH, and 6 (47%) off on average for the rest.", "smiles": "O + O[Si]12C[SiH]3C[SiH](C[SiH](C3)C1)C2 >> C[SiH]1C[SiH]2C[SiH](C1)C[Si](O)(O)C2", "free_energy_at_25_C_kJ_per_mol": {"ωB97M-V": -61.4, "PBE0-D3(BJ)": -53.9, "r²SCAN-D4": -65.4, "LC-ωPBE-D3(BJ)": -53.0, "CCSD(T)": -58.7, "ωB97M-V in C-PCM": -65.0}, "energy_without_thermal_terms_by_ωB97M-V_kJ_per_mol": -88.9}, "starts_in_the_search": 8681, "series": ["SiR with three bridges to the cage Si₄(CH₂)₆, in which what changes is the group R on the centre", "Si(OH)–CH₂ at a corner of the cage Si₄(CH₂)₆, whose other corners bear H with each etchant"], "run_times": ["search by a learned potential (OrbMol-v2) plus a model of solvation (39 atoms): 1,323 s on 32 vCPUs (AMD EPYC).", "convergence of saddles, with the descents to their ends, by B3LYP-D4 in C-PCM water, in PySCF, 5 runs (39 atoms): 1,410 to 2,064 s each on 16 vCPUs (AMD EPYC, Intel Xeon).", "relaxation of the lowest candidates by B3LYP-D4 in C-PCM water, in PySCF, 4 runs (39 atoms): 812 to 1,155 s each on 16 vCPUs (AMD EPYC, Intel Xeon).", "vibrations by B3LYP-D4 in C-PCM water, in PySCF, 10 runs (30 to 39 atoms): 657 to 2,100 s each on 32 vCPUs (AMD EPYC, Intel Xeon).", "def2-TZVPD single points in PySCF, in four functionals in SMD water, and in ωB97M-V also in C-PCM and a vacuum, 10 runs (30 to 39 atoms): 619 to 2,395 s each on 8 vCPUs (AMD EPYC, Intel Xeon).", "search by a learned potential (OrbMol-v2) plus a model of solvation, 3 runs (12 to 30 atoms): 41 to 287 s each on 16 vCPUs (AMD EPYC, Intel Xeon).", "relaxation of the lowest candidates by B3LYP-D4 in C-PCM water, in PySCF, 2 runs (27 to 30 atoms): 58 to 375 s each on 8 vCPUs (AMD EPYC).", "vibrations by B3LYP-D4 in C-PCM water, in PySCF (27 atoms): 753 s on 16 vCPUs (AMD EPYC).", "relaxation of the lowest candidates by B3LYP-D4 in C-PCM water, in PySCF, 2 runs (3 to 12 atoms): 17 to 133 s each on 4 vCPUs (AMD EPYC).", "vibrations by B3LYP-D4 in C-PCM water, in PySCF, 2 runs (3 to 12 atoms): 7 to 235 s each on 4 vCPUs (AMD EPYC, Intel Xeon).", "search by a learned potential (OrbMol-v2) plus a model of solvation (3 atoms): 10 s on 4 vCPUs (AMD EPYC).", "def2-TZVPD single points in PySCF, in four functionals in SMD water, and in ωB97M-V also in C-PCM and a vacuum, 3 runs (3 to 27 atoms): 18 to 974 s each on 4 vCPUs (AMD EPYC)."]}